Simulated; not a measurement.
{"formula": "Al4C2SeS", "space_group": "I-4", "property": "Seebeck coefficient against doping and temperature", "of": {"carriers": "holes"}, "method": {"name": "Boltzmann equation at a constant relaxation time, on HSE06's bands with spin–orbit coupling, as our own script fitted them to its levels and r²SCAN's", "program": "The DFT code and BoltzTraP2 26.3.1"}, "notes": ["BoltzTraP2 interpolated the bands from 304 k-points that symmetry leaves distinct, and misses further points near the edges by about 1 meV.", "Each mass is that of one parabolic band with as many holes and the same conductivity or Seebeck coefficient.", "The values without an axis are for grains of all orientations side by side.", "While one sign of carrier conducts, the coefficient depends on how the relaxation time changes with energy, and not on its length. The second set of values has scattering in proportion to the density of states, which in doped crystals missed measurements by more, nearly always falling short, and sometimes had the wrong sign.", "Doping only moves the Fermi level in the static crystal's bands, which is crude at 10²¹ per cm³. Phonon drag and polarons are left out, and whether the crystal can be so doped or so heated isn't calculated.", "The remaining notes are on the crystal's structure and ground state.", "The gap in r²SCAN is typically 20 to 30% too narrow, by our tests."], "caution": "Some of these results are doubtful; see the notes after them.", "structure": {"cell": {"a": 5.099, "c": 9.741}, "sites": [["Al", "8g", 0.1685, 0.2448, 0.1273], ["C", "2a", 0, 0, 0], ["C", "2c", 0, 0.5, 0.25], ["Se", "2b", 0, 0, 0.5], ["S", "2d", 0, 0.5, 0.75]], "relaxed_in": "r²SCAN", "starting_structure": "a calculated one from the Open Quantum Materials Database"}, "values": {"net_doping_per_cm3": [1e+18, 1e+19, 1e+20, 1e+21], "seebeck_coefficient_microvolt_per_K": {"300 K": [577, 383, 210, 90], "600 K": [712, 514, 322, 153], "900 K": [776, 578, 381, 196]}, "seebeck_coefficient_with_scattering_by_density_of_states_microvolt_per_K": {"300 K": [435, 247, 111, 51], "600 K": [595, 399, 218, 97], "900 K": [681, 483, 292, 134]}, "seebeck_coefficient_by_axis_microvolt_per_K": {"a": {"300 K": [576, 382, 209, 87], "600 K": [708, 511, 318, 150], "900 K": [772, 573, 377, 192]}, "c": {"300 K": [580, 385, 213, 98], "600 K": [722, 524, 331, 162], "900 K": [786, 588, 391, 204]}}, "conductivity_over_relaxation_time_1e18_per_ohm_m_s": {"300 K": [0.032, 0.31, 3.1, 29], "600 K": [0.03, 0.3, 3.0, 29], "900 K": [0.029, 0.29, 2.9, 28]}, "conductivity_over_relaxation_time_by_axis_1e18_per_ohm_m_s": {"a": {"300 K": [0.035, 0.34, 3.3, 31], "600 K": [0.032, 0.32, 3.2, 30], "900 K": [0.03, 0.3, 3.0, 29]}, "c": {"300 K": [0.026, 0.26, 2.5, 26], "600 K": [0.026, 0.26, 2.6, 26], "900 K": [0.026, 0.26, 2.6, 26]}}, "fermi_level_below_the_valence_band_top_eV": {"300 K": [-0.09, -0.03, 0.04, 0.17], "600 K": [-0.26, -0.14, -0.02, 0.15], "900 K": [-0.46, -0.28, -0.1, 0.11]}, "conductivity_mass_in_electron_masses": {"300 K": [0.89, 0.9, 0.92, 0.96], "600 K": [0.94, 0.94, 0.95, 0.97], "900 K": [0.98, 0.98, 0.98, 1.0]}, "seebeck_mass_in_electron_masses": {"300 K": [1.9, 2.0, 2.3, 3.2], "600 K": [2.7, 2.7, 2.8, 3.1], "900 K": [3.0, 3.0, 3.0, 3.1]}, "highest_power_factor_over_relaxation_time_1e10_W_per_m_K2_s": {"300 K": 24, "600 K": 68, "900 K": 110}, "doping_at_that_power_factor_per_cm3": {"300 K": 1e+21, "600 K": 1e+21, "900 K": 1e+21}, "seebeck_coefficient_at_that_power_factor_microvolt_per_K": {"300 K": 90, "600 K": 153, "900 K": 196}, "with_a_coefficient_of_at_least_100_microvolt_per_K": {"highest_power_factor_over_relaxation_time_1e10_W_per_m_K2_s": {"300 K": 23}, "doping_at_that_power_factor_per_cm3": {"300 K": 8e+20}, "seebeck_coefficient_at_that_power_factor_microvolt_per_K": {"300 K": 100}}, "gap_of_these_bands_eV": 2.24}, "ground_state": {"method": "r²SCAN", "program": "dft", "energy_above_hull_meV_per_atom": 8, "magnetic_order": "none"}, "notes_on_the_results": {"notes": ["The bands are r²SCAN's, corrected by a fit to HSE06's own levels at 62 k-points. Near the edges the fit misses a point that is left out of it by about 1 meV, on average.", "The bands have a gap of 2.24 eV, against a gap of 1.84 eV in r²SCAN with spin–orbit coupling.", "Within 0.3 eV of their top, the valence bands have maxima at Γ (one valley), at Γ (one valley, 0.05 eV lower) and at Γ (one valley, 0.23 eV lower).", "The highest power factor is sought among the dopings of 10¹⁷ to 10²¹ per cm³ that give the coefficient the carriers' own sign, and leave the Fermi level within 0.5 eV of the gap. At 300, 600 and 900 K it is still rising at one of those limits. At 300 K its coefficient is under 100 μV/K in size, so the carriers' own conduction of heat would leave a poor thermoelectric."], "on_the_method": {"known_error": "In our only tests with gaps over 1 eV in r²SCAN, on three oxides and TiCoSb, whose gaps reach 2.2 eV, it fell short of all 14 measured coefficients, typically by a third."}}, "run_times": {"this_property": ["r²SCAN+SOC single point with band energies, 3 runs (8 atoms, 75 k-points): from 10 s (bands at 48 k-points) to 18 s (bands at 129 k-points) on 16 vCPUs (AMD EPYC), summing to 46 s.", "r²SCAN+SOC single point with band energies (8 atoms, 75 k-points, bands at 14 k-points): 19 s on 4 vCPUs (AMD EPYC).", "Gaussian-process model of a hybrid's correction to the bands, 3 runs: 1 to 2 s each on 4 vCPUs (AMD EPYC), summing to 5 s.", "HSE06+SOC single point with band energies, 2 runs (8 atoms, 4×4×4 k-mesh, light settings): 93 s (bands at 20 k-points) and 96 s (bands at 28 k-points) on 16 vCPUs (AMD EPYC).", "BoltzTraP2, band interpolation and Boltzmann transport (8 atoms, 14 bands, 304 irreducible k-points): 9 s on 4 vCPUs (AMD EPYC).", "BoltzTraP2, band interpolation and search for valleys (8 atoms, 14 bands, 304 irreducible k-points): 4 s on 4 vCPUs (AMD EPYC).", "Together these used 65 vCPU-minutes."]}}